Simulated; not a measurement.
{"formula": "Ba2NiF6", "space_group": "I4/mmm", "property": "electronic permittivity and Born charges", "method": {"name": "HSE06 perturbation theory, with the ions held, on the structure from r²SCAN+U (U = 2.4 eV on Ni), in its magnetic order and averaged over that order's domains", "program": "dft", "known_error": "In our tests of HSE06 on 15 magnetic insulators, beside four in which it gave no value or didn't finish, the electronic permittivity was typically 6% from the measured one, and no crystal's mean error was much over 10%, except in two compounds of Eu, whose values were 20 and 51% too high."}, "notes": ["The indices and the reflectance, at normal incidence, hold well below the gap and above the vibrations, and the polarisability is by Clausius and Mossotti's relation. A single permittivity is a mean over directions, and the single index and the reflectance follow from the mean electronic permittivity. The principal indices are listed lowest first, and the birefringence is their spread.", "Tensors have x along a and y in the plane of a and b, and a Born tensor is that of the atom at its site's listed position, with a row for each direction of the field. An element's sites are numbered in the structure's order.", "The structure's stability wasn't tested in HSE06.", "The remaining notes are on the crystal's structure and ground state.", "A real form can lie above another if it is made at high pressure or temperature. DFT can also misrank two forms, as r²SCAN puts rutile above anatase, and hcp Co above bcc.", "In our tests on five chlorides and bromides, the gap in r²SCAN with a U was up to 1.5 eV too narrow. We have tested no fluoride, whose gap may be several eV too narrow.", "r²SCAN+U can choose the wrong magnetic order, or give one to a crystal that really has none."], "structure": {"cell": {"a": 4.075, "c": 16.151}, "sites": [["Ba", "4e", 0, 0, 0.3499], ["Ni", "2a", 0, 0, 0], ["F", "4c", 0, 0.5, 0], ["F", "4d", 0, 0.5, 0.25], ["F", "4e", 0, 0, 0.1201]], "relaxed_in": "r²SCAN+U (U = 2.4 eV on Ni)", "starting_structure": "a calculated one from the Materials Project"}, "values": {"electronic_permittivity": 2.48, "refractive_index": 1.58, "principal_refractive_indices": [1.567, 1.58, 1.58], "birefringence": 0.013, "reflectance_below_the_gap": 0.05, "electronic_polarisability_Å3_per_formula_unit": 10.6, "electronic_permittivity_tensor": [[2.5, 0, 0], [0, 2.5, 0], [0, 0, 2.46]], "born_charges_e": [{"site": "Ba", "mean": 2.68, "tensor": [[2.7, 0, 0], [0, 2.7, 0], [0, 0, 2.64]]}, {"site": "Ni", "mean": 2.12, "tensor": [[2.12, 0, 0], [0, 2.12, 0], [0, 0, 2.11]]}, {"site": "F1", "mean": -1.2, "tensor": [[-0.88, 0, 0], [0, -1.74, 0], [0, 0, -0.99]]}, {"site": "F2", "mean": -1.34, "tensor": [[-1.3, 0, 0], [0, -1.3, 0], [0, 0, -1.42]]}, {"site": "F3", "mean": -1.2, "tensor": [[-1.16, 0, 0], [0, -1.16, 0], [0, 0, -1.28]]}]}, "ground_state": {"method": "r²SCAN+U", "program": "dft", "energy_above_hull_meV_per_atom": 6, "magnetic_order": "antiferromagnetic"}, "notes_on_the_results": {"notes": ["The remaining notes are on the crystal's structure and ground state.", "The crystal lies 6 meV per atom above another structure of this formula, one from our own calculations in space group P-3m1."]}, "run_times": {"this_property": ["HSE06 single point (18 atoms, 15 k-points, spin-polarised): 19 s on 16 vCPUs (AMD EPYC).", "HSE06 DFPT permittivity and Born charges with their ground state (18 atoms, 15 k-points, spin-polarised): 5.8 min on 32 vCPUs (AMD EPYC).", "Together these used 3.2 vCPU-hours."]}}